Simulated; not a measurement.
{"formula": "DyAlGe", "space_group": "Cmcm", "property": "plasma frequency and Fermi velocity", "method": {"name": "r²SCAN", "program": "Our DFT code and BoltzTraP2 26.3.1", "known_error": "In our tests on 28 metals, its plasma frequencies missed the measured ones by 13% in the median and were mostly too high, most of all in the magnets Fe and FeSn, at 1.7 and 2.6 times the measured."}, "notes": ["BoltzTraP2 interpolated the bands from 770 irreducible k-points. The sums over the Fermi surface are at 300 K, without spin–orbit coupling. The plasma frequency is Drude's, unscreened. All electrons are taken to have one mean free path λ, which isn't calculated. Correlations that make electrons heavier are left out.", "The remaining notes are on the crystal's structure and ground state.", "Dy is calculated as trivalent, with its 4f electrons held in the core, so their moment and levels are left out. Its PAW file is pslibrary's, regenerated with an added f projector that was set by agreement with VASP."], "caution": "The crystal's structure or ground state is in some doubt; see the notes after the results.", "values": {"plasma_frequency_eV": 4.18, "rms_fermi_velocity_1e5_m_per_s": 7.12, "resistivity_times_mean_free_path_1e-16_ohm_m2": 21.1, "lowest_plasma_frequency_eV": 3.4, "highest_plasma_frequency_eV": 4.75, "resistivity_times_mean_free_path_along_best_axis_1e-16_ohm_m2": 15.5, "resistivity_times_mean_free_path_along_worst_axis_1e-16_ohm_m2": 30.0}, "structure": {"cell": {"a": 4.031, "b": 10.427, "c": 5.734}, "sites": [["Dy", "4c", 0, 0.3106, 0.25], ["Al", "4a", 0, 0, 0], ["Ge", "4c", 0, 0.6061, 0.25]], "relaxed_in": "r²SCAN", "starting_structure": "a calculated one from the Materials Project"}, "ground_state": {"method": "r²SCAN", "program": "our DFT code", "energy_above_hull_meV_per_atom": 0, "magnetic_order_without_4f_moments": "none"}, "notes_on_the_results": {"notes": ["The plasma frequency is 4.75 eV along a, 4.29 along c and 3.40 along b, with a root mean square of 4.18. On their own k-mesh, these sums have 0.27 states per eV and atom at the Fermi level.", "The resistivity times λ is 15.5 × 10⁻¹⁶ Ω m² along a, 22.7 along c and 30.0 along b, with a harmonic mean of 21.1.", "The remaining notes are on the crystal's structure and ground state.", "Learned potentials relaxed some other structures of this formula and put them higher, and DFT didn't calculate them, so one may still be lower."]}, "run_times": {"this_property": ["Our DFT code, r²SCAN single point with band energies (6 atoms, 384 k-points, bands at 120 k-points): 13 s on 4 vCPUs (AMD EPYC).", "Our DFT code, r²SCAN single point with band energies, 4 runs (6 atoms, 384 k-points): from 9 s (bands at 308 k-points) to 10 s (bands at 770 k-points) on 16 vCPUs (AMD EPYC), summing to 38 s.", "BoltzTraP2, band interpolation and Boltzmann transport, 3 runs (6 atoms, 4 bands): from 8 s (120 irreducible k-points) to 11 s (770 irreducible k-points) on 4 vCPUs (AMD EPYC), summing to 27 s.", "Together these used 13 vCPU-minutes."]}}